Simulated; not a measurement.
{"formula": "Sc3PdGa", "space_group": "Cmcm", "property": "altermagnetism and spin splitting", "method": {"name": "r²SCAN", "program": "dft", "known_error": "Its classing of a given order agreed with a second analysis for all 137 antiferromagnets in our tests, so it is as sure as the calculated order and structure."}, "notes": ["The remaining notes are on the crystal's structure and ground state.", "r²SCAN can give a metal moments that are too large, or that the real one lacks, and can choose the wrong order."], "structure": {"cell": {"a": 4.729, "b": 17.65, "c": 4.714}, "sites": [["Sc", "4c", 0, 0.0621, 0.25], ["Sc", "4c", 0, 0.2497, 0.25], ["Sc", "4c", 0, 0.4364, 0.25], ["Pd", "4c", 0, 0.6565, 0.25], ["Ga", "4c", 0, 0.8459, 0.25]], "relaxed_in": "r²SCAN", "starting_structure": "a calculated one from the Alexandria database"}, "values": {"is_altermagnet": false, "largest_spin_moment_within_a_sphere_μB": 0.39}, "ground_state": {"method": "r²SCAN", "program": "dft", "energy_above_hull_meV_per_atom": 86, "magnetic_order": "antiferromagnetic"}, "notes_on_the_results": {"notes": ["In the calculated order, spins are parallel out to 5.74 Å, and opposed in all of the Sc1–Sc3 pairs at 6.61 Å and in none of the Sc1–Sc1 pairs at 6.68 Å. An element's sites are numbered as they come in the structure. The real crystal's pattern can be another.", "It isn't an altermagnet, since a translation takes one spin's atoms to the other's, which makes the two spins' bands the same at every k-point. None of the orders that were searched is one."]}}